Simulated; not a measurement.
{"formula": "Y4C2Bi", "space_group": "Cmcm", "property": "electric field gradients and quadrupole couplings", "method": {"name": "r²SCAN", "program": "dft", "known_error": "In our tests on 74 crystals, none a known magnet or with a U, 83 quadrupole couplings lay typically 10% from the measured ones, but small ones can be far off, and in four salts with nearly degenerate d orbitals Fe's Mössbauer splittings were mostly 1.6 to 3 times too large."}, "notes": ["The gradients are for atoms at rest. Vzz is the tensor's principal value of largest size. A coupling is the size of eQVzz/h, for the isotope's tabulated quadrupole moment Q (Stone, IAEA, INDC(NDS)-0833, 2021, and for Bi arXiv:2503.19488). A site's number counts its element's sites in the structure's order. The gradients are calculated with harder PAW data than usual, which can change the gradients at elements other than Bi by about a tenth.", "Spin–orbit coupling is left out, which can move the gradients at and beside Bi. In our tests it moved some heavy elements' by next to nothing, and Bi's in Bi₂Se₃ by over half.", "The gradients are those of the magnetic state, whose order, uneven filling of the orbitals or slight distortion can give a site a gradient or an asymmetry that the structure's symmetry forbids. Where it makes a site's atoms differ, the largest is given. An NQR line leaves out the hyperfine field of that order, which would split it."], "caution": "Some of these results are doubtful; see the notes after them.", "values": {"sites": {"Y1": {"Vzz_1e21_V_per_m2": 16.2, "asymmetry": 0.06}, "Y2": {"Vzz_1e21_V_per_m2": -13.9, "asymmetry": 0.27}, "Y3": {"Vzz_1e21_V_per_m2": 2.89, "asymmetry": 0.35}, "C": {"Vzz_1e21_V_per_m2": -0.45, "asymmetry": 0.7}, "Bi": {"Vzz_1e21_V_per_m2": -14.1, "asymmetry": 0.27, "Vzz_axis": "along a", "isotope": "209Bi", "quadrupole_coupling_size_MHz": 144, "highest_NQR_line_MHz": 23.9}}}, "structure": {"cell": {"a": 3.85, "b": 12.421, "c": 12.932}, "sites": [["Y", "4a", 0, 0, 0], ["Y", "4c", 0, 0.4162, 0.25], ["Y", "8f", 0, 0.2597, 0.6014], ["C", "8f", 0, 0.3633, 0.0582], ["Bi", "4c", 0, 0.1102, 0.25]], "relaxed_in": "r²SCAN", "starting_structure": "a calculated one from the Alexandria database"}, "ground_state": {"method": "r²SCAN", "program": "dft", "energy_above_hull_meV_per_atom": 4, "magnetic_order": "antiferromagnetic"}, "notes_on_the_results": {"notes": ["By Löwdin's projections, Bi's p orbital along the axis of Vzz holds 1.30 electrons, and the two across it 1.31 each on average. These counts move charge from anions to cations, so they compare only between sites with like neighbours, and to about 0.03 electron. In our tests an imbalance of under 0.2 electron followed the gradient poorly.", "At Y1, Y2, Y3 and C, a coarser mesh of k-points may change the gradient by up to a quarter, or by 0.04 × 10²¹ V/m² where it is small.", "The remaining notes are on the crystal's structure and ground state.", "Each spin is spread over several atoms or lies between them. The spin density's absolute value adds up to 0.84 μB per formula unit, and the moments within atomic spheres, without their signs, to 0.17. The state that counts as parallel spins has a net moment of 1.04 μB per formula unit. DFT often gives a metal weak moments that the real one lacks, so this one's may not be real."]}, "run_times": {"this_property": ["r²SCAN single point with electric field gradients, 2 runs (28 atoms, spin-polarised, 800 eV cutoff): 2.6 min (162 k-points) and 3.6 min (96 k-points) on 16 vCPUs (Intel Xeon).", "r²SCAN single point (28 atoms, 162 k-points, spin-polarised): 5.0 min on 4 vCPUs (Intel Xeon).", "Together these used 2.0 vCPU-hours."]}}